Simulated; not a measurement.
{"formula": "FeNi3", "space_group": "Pm-3m", "property": "the elastic constants, and the bulk, shear and Young's moduli", "method": {"name": "small strains, starting from the crystal as relaxed in optB88-vdW", "program": "VASP 6.6.1", "run_in": "optB88-vdW", "as_run": ["VASP strained the relaxed crystal, in optB88-vdW."], "in_general": "The cell is strained slightly along each independent direction, its atoms are relaxed, and the elastic constants are read from the stresses, in the ground state's own method and magnetic order. The moduli are Hill's means for a dense polycrystal at 0 K. They say how a perfect crystal gives at first, and nothing of when it yields or breaks. Our DFT code, VASP or ABINIT gives the forces and stresses, and our own scripts fit the constants to them. Outside our DFT code they also relax the atoms, and they correct VASP's stress for its cutoff."}, "notes": ["VASP strained the relaxed crystal, in optB88-vdW."], "structure": {"cell": {"a": 3.537}, "sites": [["Fe", "1a", 0, 0, 0], ["Ni", "3c", 0, 0.5, 0.5]], "relaxed_in": "optB88-vdW", "starting_structure": "a measured one from the Crystallography Open Database"}, "values": {"bulk_modulus_in_GPa": 199, "shear_modulus_in_GPa": 93, "Young's_modulus_in_GPa": 241}, "notes_on_the_results": {"notes": ["Elastic constants in GPa (atoms relaxed under strains of about 2%): C₁₁ = 280, C₁₂ = 158, C₄₄ = 123.", "A polycrystal, by Hill's mean: bulk modulus 199 GPa, shear modulus 92.9 GPa, Young's modulus 241 GPa, Poisson's ratio 0.30."]}, "run_times": {"this_calculation": ["The learned potential PET-OMat, finite-difference Hessian to precondition DFT's relaxation, 3 runs (4 atoms): 1 s each on 4 vCPUs (AMD EPYC), summing to 3 s.", "VASP, optB88-vdW relaxation in a fixed cell for the elastic constants, 3 runs (4 atoms, 21×21×21 k-mesh, spin-polarised, 1 step): 2.2 to 23 min each on 16 vCPUs, summing to 48 min.", "Together these used 13 vCPU-hours."]}}